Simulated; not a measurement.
{"formula": "NaIn3S5", "space_group": "Pbam", "property": "refractive index and optical absorption", "method": {"name": "r²SCAN by independent particles, moved to HSE06's gap, without excitons, local fields, phonons or spin–orbit coupling", "program": "dft", "known_error": "In our tests on 54 crystals with direct gaps over 1.2 eV, it missed the refractive index measured below the gap by 3% on average, while Abbe numbers were about a quarter too high, and absorption near the edge was often only half the measured."}, "notes": ["The onsets share the error of HSE06's gap. In our tests on 150 semiconductors to which it gave 1 to 4 eV, HSE06 missed the measured gap by 0.3 eV on average, and was up to about 1 eV too narrow in ionic ones.", "The remaining notes are on the crystal's structure and ground state.", "The gap in r²SCAN is typically 20 to 30% too narrow, by our tests."], "caution": "The crystal's structure or ground state is in some doubt; see the notes after the results.", "structure": {"cell": {"a": 12.534, "b": 16.222, "c": 3.813}, "sites": [["Na", "4g", 0.2468, 0.1283, 0], ["In", "2a", 0, 0, 0], ["In", "2d", 0, 0.5, 0.5], ["In", "4g", 0.0361, 0.3012, 0], ["In", "4h", 0.2106, 0.8788, 0.5], ["S", "4g", 0.0776, 0.8425, 0], ["S", "4g", 0.1364, 0.444, 0], ["S", "4h", 0.0854, 0.6407, 0.5], ["S", "4h", 0.1386, 0.0257, 0.5], ["S", "4h", 0.1672, 0.2541, 0.5]], "relaxed_in": "r²SCAN", "starting_structure": "a calculated one from the Materials Project"}, "values": {"refractive_index_at_long_wavelengths": 2.57, "electronic_permittivity": 6.59, "refractive_index_at_589_nm": 2.77, "refractive_index_at_589_nm_by_polarisation": {"along a": 2.78, "along b": 2.79, "along c": 2.75}, "birefringence_at_long_wavelengths": 0.01, "birefringence_at_589_nm": 0.032, "abbe_number": null, "onset_of_direct_absorption_at_1_per_μm_eV": 2.57, "onset_above_band_gap_eV": 0.36, "onset_of_direct_absorption_at_10_per_μm_eV": 3.19, "direct_absorption_at_589_nm_per_μm": 0, "efficiency_of_an_ideal_solar_cell_0.5_μm_thick_by_direct_absorption_percent": 10.5}, "ground_state": {"method": "r²SCAN", "program": "dft", "energy_above_hull_meV_per_atom": 3, "magnetic_order": "none"}, "notes_on_the_results": {"notes": ["Every transition is moved up by 0.41 eV, which makes the least direct gap 2.26 eV, as in HSE06. The band gap in HSE06 is 2.21 eV, and without phonons nothing is absorbed between the two.", "The transition across r²SCAN's least direct gap, at Γ, is forbidden or nearly so: its Kane energy 2|p|²/m is under 0.01 eV. The first transition at that point whose mean Kane energy is 1 eV or more lies 0.14 eV higher.", "Direct absorption that is under 1 per μm, but can still matter in a thick piece, begins at the least direct gap of 2.26 eV.", "Some polarisation reaches 1 per μm at 2.51 eV, and at 2.65 eV all of them do, a spread of 0.14 eV. By axis, it is first reached at 2.51 eV along a, 2.57 eV along b and 2.65 eV along c.", "Up to 9 eV, the mean ε₂, smoothed by 0.1 eV, has a peak of 9.5 at 6.2 eV.", "The mean index rises by 0.2349 from 656 to 486 nm, for an Abbe number of 7.6, which doesn't count, since the crystal absorbs at or near those wavelengths.", "Sunlight (AM1.5G) offers 10.5 mA/cm² above the band gap of 2.21 eV, of which a film 500 nm thick on a mirror, with no reflection at its front, absorbs 6.0 by direct transitions. With only the radiative loss of a perfect absorber with that gap, a film's efficiency would be 10.5%.", "The remaining notes are on the crystal's structure and ground state.", "Learned potentials relaxed some other structures of this formula and put them higher, and DFT didn't calculate them, so one may still be lower."]}, "run_times": {"this_property": ["HSE06 single point with band energies (36 atoms, 12 k-points, bands at 8 k-points): 56 s on 32 vCPUs (AMD EPYC).", "r²SCAN single point with independent-particle optics (36 atoms, 24 k-points, 302 bands, k·p interpolation between the k-points): 3.9 min on 4 vCPUs (AMD EPYC).", "r²SCAN single point with independent-particle optics (36 atoms, 24 k-points, 1 k-point for the optics, 59 empty bands): 19 s on 16 vCPUs (AMD EPYC).", "Together these used 51 vCPU-minutes."]}}